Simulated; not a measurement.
{"formula": "SiTe", "space_group": "Cm", "property": "one free layer's structure and bands, and the energy to peel it off the crystal", "method": {"name": "r²SCAN+rVV10, with HSE06 for the gap that is marked so", "program": "dft", "known_error": "In our tests its exfoliation energies lay within the wide scatter of measurements for three crystals and 35% under the one measurement for a fourth, the gaps of 11 monolayers were on average a fifth narrower than tunnelling spectra give on a substrate (which itself narrows them), and the ionisation energies of three dichalcogenides were within 0.15 eV of the usual values on a substrate, so that with the narrow gaps their affinities came out 0.4 to 0.6 eV too large, while wide-gap BN's ionisation energy was 1.5 eV too small. Those tests were all without HSE06."}, "notes": ["Here k is in the reciprocal vectors of the layer's cell.", "The layer's other figures leave out spin–orbit coupling.", "The shortest contact between the crystal's layers is Te–Te.", "The layer was relaxed with about 14 Å of vacuum between its images, keeping its symmetry, and wasn't tested for distortions or unstable vibrations. Its cell is converged to about 0.3% by its stress, with any steps made between relaxations in fixed cells.", "The space group and the ground state are the bulk crystal's, as are the sizes of the errors in the later notes, though their warnings about the method hold for the layer too.", "The remaining notes are on the crystal's structure and ground state.", "Without spin–orbit coupling, a narrow gap in r²SCAN+rVV10 of a compound of Sb, Te, Hg or Tl can be too wide as well as too narrow."], "caution": "Some of these results are doubtful; see the notes after them.", "structure": {"free_layer": {"layer_group_in_its_standard_setting": "cm2m", "cell": {"a": 4.106, "b": 4.715, "gamma": 115.81}, "columns": ["element", "x", "y", "height_Å"], "atoms": [["Si", 0.6361, 0.6401, 0.0], ["Si", 0.996, 0.3599, 0.0], ["Te", 0.8786, 0.0, -1.999], ["Te", 0.8786, 0.0, 1.999]], "relaxed_in": "r²SCAN+rVV10"}, "bulk_crystal": {"cell": {"a": 4.872, "b": 13.994, "c": 4.088, "beta": 118.09}, "sites": [["Si", "2a", 0, 0, 0], ["Si", "2a", 0.2804, 0, 0.6528], ["Te", "4b", 0.1362, 0.3577, 0.7643]], "relaxed_in": "r²SCAN+rVV10", "starting_structure": "a calculated one from the Alexandria database"}}, "values": {"exfoliation_energy_meV_per_Å2": 15.2, "exfoliation_energy_meV_per_atom": 67, "layer_band_gap_eV": 0.79, "layer_gap_is_direct": false, "layer_least_direct_gap_eV": 0.96, "layer_valence_top_at": "a point near k = (0.1, 0.45)", "layer_conduction_bottom_at": "a point near k = (0, 0.27)", "layer_band_gap_hse06_eV": 1.12, "layer_band_gap_with_spin_orbit_eV": 0.72, "layer_ionisation_energy_eV": 4.44, "layer_electron_affinity_eV": 3.66, "layer_magnetic_order": "none", "layer_thickness_between_outermost_nuclei_Å": 4.0, "layer_strain_when_freed_percent": {"least": -3.4, "greatest": 2.7}, "layer_spacing_in_the_crystal_Å": 7.0, "shortest_contact_between_layers_Å": 3.88}, "ground_state": {"method": "r²SCAN+rVV10", "program": "dft", "energy_above_hull_meV_per_atom": 113, "magnetic_order": "none"}, "notes_on_the_results": {"notes": ["Where the edges lie is less sure than the gap, since other valleys may come close.", "In HSE06, by the DFT code, at the same positions and without spin–orbit coupling, the layer's gap is 1.12 eV, indirect by 0.15 eV. The crystal's gap in HSE06 is 0.99 eV.", "In the DFT code's r²SCAN+rVV10, the layer's gap is 0.72 eV with spin–orbit coupling and 0.79 eV without.", "The remaining notes are on the crystal's structure and ground state.", "Another structure of this formula, one from Alexandria in space group Cmc2_1, lies 55 meV per atom below the crystal."]}, "run_times": {"this_property": ["r²SCAN+rVV10 single point, 25 runs (4 atoms): from 10 s (40 k-points, cell with vacuum) to 26 s (336 k-points) on 4 vCPUs (AMD EPYC), summing to 8.0 min.", "r²SCAN+rVV10 relaxation in a fixed cell, 7 runs (4 atoms, 56 k-points, cell with vacuum): from 17 s (5 steps) to 21 s (4 steps) on 4 vCPUs (AMD EPYC), summing to 2.2 min.", "r²SCAN+rVV10 single point with band energies, 2 runs (4 atoms, 64 k-points, bands at 124 k-points, cell with vacuum): 9 to 10 s each on 16 vCPUs (AMD EPYC).", "r²SCAN+rVV10 single point with band energies, 4 runs (4 atoms, 64 k-points, cell with vacuum): from 16 s (bands at 21 k-points) to 24 s (bands at 97 k-points) on 4 vCPUs (AMD EPYC), summing to 77 s.", "HSE06 single point with band energies, 2 runs (4 atoms): 13 s (120 k-points, bands at 7 k-points) and 23 s (60 k-points, bands at 9 k-points) on 16 vCPUs (AMD EPYC).", "r²SCAN+rVV10+SOC single point with band energies (4 atoms, 40 k-points, bands at 14 k-points, cell with vacuum): 9 s on 16 vCPUs (AMD EPYC).", "Together these used 63 vCPU-minutes."]}}